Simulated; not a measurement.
{"formula": "KVO2(SO4)", "space_group": "P2_12_12_1", "property": "dielectric response", "method": {"name": "r²SCAN perturbation theory, at 0 K", "program": "dft", "known_error": "In our tests against measurements, in r²SCAN, electronic permittivities under 5, in transition metals' compounds, were typically 10% off (4 crystals), and static ones under 20 were 4% off (85, mostly measured at room temperature)."}, "notes": ["The indices and the reflectance, at normal incidence, hold well below the gap and above the vibrations, and the polarisability is by Clausius and Mossotti's relation. A single permittivity is a mean over directions, and the single index and the reflectance follow from the mean electronic permittivity. The principal indices are listed lowest first, and the birefringence is their spread.", "Tensors have x along a and y in the plane of a and b, and a Born tensor is that of the atom at its site's listed position, with a row for each direction of the field. An element's sites are numbered in the structure's order.", "The listed frequencies are harmonic, at Γ and transverse, with each degenerate set given once. Stability away from Γ wasn't calculated.", "The static permittivity is for a cell that keeps its shape, so it leaves out any part from a piezoelectric strain.", "The remaining notes are on the crystal's structure and ground state.", "In our tests on thirteen oxides of pentavalent V, the gap in r²SCAN was from 13% narrower than the measured one to 30% wider, and more often wider."], "structure": {"cell": {"a": 5.437, "b": 8.322, "c": 11.09}, "sites": [["K", "4a", 0.0286, 0.1911, 0.1388], ["V", "4a", 0.034, 0.6545, 0.9382], ["S", "4a", 0.0343, 0.0509, 0.7892], ["O", "4a", 0.0103, 0.9897, 0.4935], ["O", "4a", 0.0124, 0.1484, 0.8964], ["O", "4a", 0.1138, 0.8869, 0.8105], ["O", "4a", 0.1639, 0.2895, 0.49], ["O", "4a", 0.2, 0.5576, 0.7852], ["O", "4a", 0.2111, 0.1268, 0.6984]], "relaxed_in": "r²SCAN", "starting_structure": "a calculated one from the Materials Project"}, "values": {"static_permittivity": 9.9, "electronic_permittivity": 3.16, "ionic_permittivity": 6.75, "refractive_index": 1.78, "principal_refractive_indices": [1.711, 1.749, 1.865], "birefringence": 0.154, "reflectance_below_the_gap": 0.078, "electronic_polarisability_Å3_per_formula_unit": 12.5, "static_permittivity_tensor": [[13.8, 0, 0], [0, 8.85, 0], [0, 0, 7.06]], "electronic_permittivity_tensor": [[3.48, 0, 0], [0, 2.93, 0], [0, 0, 3.06]], "born_charges_e": [{"site": "K", "mean": 1.31, "tensor": [[1.31, 0, 0.03], [-0.04, 1.37, -0.07], [0.03, 0.15, 1.25]]}, {"site": "V", "mean": 4.86, "tensor": [[6.56, -1.08, -0.26], [0.5, 4.11, 0.47], [0.38, 0.5, 3.9]]}, {"site": "S", "mean": 3.34, "tensor": [[2.0, -0.27, 0.08], [-0.61, 3.67, -0.96], [0.35, -0.73, 4.35]]}, {"site": "O1", "mean": -1.16, "tensor": [[-0.63, 0.08, 0.01], [0.27, -1.97, -0.71], [0.01, -0.52, -0.9]]}, {"site": "O2", "mean": -1.3, "tensor": [[-0.73, 0.08, 0.03], [0.14, -1.23, -0.12], [0.02, -0.51, -1.95]]}, {"site": "O3", "mean": -1.47, "tensor": [[-0.78, 0.25, 0.03], [0.46, -2.37, 0.49], [-0.18, 0.93, -1.25]]}, {"site": "O4", "mean": -2.6, "tensor": [[-5.14, -2.55, 2.07], [-1.4, -1.45, 0.66], [1.44, 0.81, -1.2]]}, {"site": "O5", "mean": -1.49, "tensor": [[-1.39, 0.1, -0.08], [-0.02, -1.04, -0.66], [-0.28, -0.45, -2.03]]}, {"site": "O6", "mean": -1.49, "tensor": [[-1.21, -0.14, -0.09], [-0.01, -1.09, 0.75], [-0.12, 0.49, -2.18]]}], "infrared_active_frequencies_cm-1": [59, 70, 74, 77, 88, 95, 102, 106, 106, 108, 109, 118, 120, 121, 122, 129, 136, 136, 142, 162, 164, 171, 176, 178, 192, 216, 224, 236, 250, 259, 264, 270, 274, 279, 283, 310, 311, 354, 368, 380, 395, 405, 407, 415, 429, 465, 513, 516, 517, 522, 536, 578, 581, 591, 591, 612, 613, 615, 638, 640, 677, 888, 895, 940, 940, 947, 962, 964, 964, 1025, 1028, 1038, 1158, 1182, 1222, 1259, 1273, 1295], "permittivity_that_each_adds": [0.73, 0.06, 0.07, 0.02, 0.0, 0.1, 0.2, 0.18, 0.16, 0.42, 0.2, 0.1, 0.33, 0.15, 0.0, 0.04, 0.06, 0.05, 0.01, 0.01, 0.02, 0.0, 0.0, 0.04, 1.21, 0.0, 0.01, 0.0, 0.14, 0.0, 0.01, 0.01, 0.08, 0.0, 0.02, 0.08, 0.01, 0.01, 0.01, 0.1, 0.2, 0.0, 0.01, 0.0, 0.0, 0.29, 0.05, 0.0, 0.0, 0.23, 0.01, 0.61, 0.02, 0.01, 0.0, 0.03, 0.0, 0.0, 0.06, 0.12, 0.01, 0.1, 0.07, 0.01, 0.0, 0.03, 0.04, 0.01, 0.0, 0.02, 0.0, 0.03, 0.03, 0.06, 0.0, 0.03, 0.01, 0.0], "other_optical_frequencies_cm-1": [38, 61, 94, 95, 100, 108, 117, 137, 158, 189, 211, 263, 275, 307, 373, 425, 443, 535, 573, 582, 614, 651, 935, 957, 1030, 1152, 1265], "highest_polar_longitudinal_frequency_cm-1": 1296}, "ground_state": {"method": "r²SCAN", "program": "dft", "energy_above_hull_meV_per_atom": 0, "magnetic_order": "none"}, "notes_on_the_results": {"notes": ["Of the 6.75 that the ions add to the mean permittivity, 1.21 comes from the vibration at 192 cm⁻¹ (kinetic energy 54% O, 33% V and 12% S), 0.73 from that at 59 cm⁻¹ (45% O, 28% K and 17% V) and 0.61 from that at 578 cm⁻¹ (76% O and 23% V). The polar vibrations' mean frequency, weighted by what each adds and taken over inverse squares, is 122 cm⁻¹.", "The lowest optical vibration's kinetic energy is 65% O and 30% V, and the highest one's 55% O and 45% S."]}, "run_times": {"this_property": ["r²SCAN DFPT Γ-point phonons, permittivity and Born charges with their ground state (36 atoms, 36 k-points, further k-points of its own for the field's response): 10 min on 16 vCPUs (Intel Xeon)."]}}